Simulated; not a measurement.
{"compound": "Al(NMe3)2Cl3", "formula": "C6H18AlCl3N2", "g_per_mol": 251.6, "ligands_with_charges_guessed_from_their_bond_lengths": {"NMe3": "CN(C)C, bound by 1 N", "Cl": "[Cl-], bound by 1 Cl"}, "crystal": "The start is a measured structure (at 203 K, Gelbrich et al., 1999, doi:10.1107/S0108270199009658; COD 2009108). As it's used here, it's in Pnma and is made of molecules, with 4 C6H18AlCl3N2 in a primitive cell.", "method": "Plane-wave PAW DFT in VASP 6.6.1, at 520 eV, without spin–orbit coupling. rev-vdW-DF2 relaxed the crystal, with its cell and in its starting symmetry unless a mode at Γ proved clearly unstable, and the free molecule. r²SCAN-D4, r²SCAN+rVV10 and, in all but the dearest crystals, PBE0-D4 are single points on those structures. The compound is taken to stay this crystal and to evaporate whole: melting, other crystal forms, the loss of a ligand and decomposition weren't calculated, so a value doesn't show that it can be sublimed. Each molecule is in a cube that keeps it over 9 Å from its images, with a dipole correction. The crystal's k-mesh is 2×2×2 for its energies, in a primitive cell of 9.4×9.9×12.8 Å, and repeats over at least 10.5 Å for its relaxation. PBE0's exact exchange is cut off at 7 Å in both phases. No larger or smaller molecule was tried in the vapour. Its vibrations weren't calculated, so it has no vapour pressure, and the crystal's stability is untested.", "known_errors": ["In a check against measurements, rev-vdW-DF2 met our marks for enthalpies and temperatures, but missed our mark for changes between like compounds. They're mostly halides, carbonyls, cyclopentadienyls and β-diketonates, with no amide or alkoxide. Some vibrations, single points and gases' shapes were redone after its first scores.", "On 69 measured crystals the enthalpy's mean error was 13% in rev-vdW-DF2, 13% in r²SCAN-D4, 19% in r²SCAN+rVV10 and 11% in PBE0-D4, with biases of +8%, +3%, +17% and +3%. Part of that is the measurements', as two of one compound differ by 13% on average, in the 39 that have several. In rev-vdW-DF2 the change between 92 like pairs was off by 14 kJ/mol (81% of its mean size), with the right sign in 40 of the 53 changes of 10 kJ/mol or more.", "On 29, the kelvins at which a measured pressure is reached were off by 8%, 12%, 8% and 12%, in that order of methods, and the pressures by a mean 1.0, 1.6, 1.0 and 1.7 powers of ten. For the 16 metal-organics, hypothetical packings included, log10 of the calculated pressure over the measured one averaged +1.2, +1.9, +0.1 and +2.4, and 9 M(acac)3's entropies of sublimation were 12 to 20% too high, which r²SCAN+rVV10's high enthalpies offset.", "Hypothetical packings were off by 24% in 25 enthalpies and 15% in 6 temperatures, in rev-vdW-DF2. The worst temperature, ZrBr4's, was off by -44%.", "A second DFT program, our DFT code, repeated 44 early crystals' static energies on the same structures. It differed by a mean 1.5% in r²SCAN+rVV10, but was always lower in rev-vdW-DF2: by 4 to 7% for compounds with carbon, and by up to 18% for halides.", "In small crystals, 680 eV (six tested) or finer grids (five) moved the static energies by 0.6% at most. Another 3 Å on the least vacuum and the mesh's least repeat (eleven) moved them by up to 0.3%, or 2% in SbI3. A larger cell for the vibrations moved six crystals' entropies by up to 1.6%, and their lowest optical modes by up to 7%, but in 39 whose first cell had forces of over 0.04 eV/Å it moved the entropy by up to 6%, and in 17 of those a low mode by 10 to 58%. ", "For a random 30 early molecules of over 35 atoms, a longer search of the gas's shapes, from another seed, gained at most 0.6 kJ/mol (0.3% of the static energy). "], "spin": {"net_unpaired_electrons": "0", "about": "No other spin of the crystal's own molecule was calculated."}, "sublimation": [{"change": "Al(NMe3)2Cl3, crystal → Al(NMe3)2Cl3, gas", "static_energy_kJ_per_mol": {"rev-vdW-DF2": 102.5, "r²SCAN-D4": 89.1, "r²SCAN+rVV10": 102.2, "PBE0-D4": 86.5, "range": "16.0 kJ/mol, 17% of their mean size"}, "enthalpy_at_298_K_kJ_per_mol_guessed_as_2RT_less": {"rev-vdW-DF2": 97.6, "r²SCAN-D4": 84.1, "r²SCAN+rVV10": 97.2, "PBE0-D4": 81.5, "range": "16.1 kJ/mol, 18% of their mean size"}}], "parts_of_the_first_static_energy_kJ_per_mol": {"parting_the_rigid_molecules_in_rev-vdW-DF2": 104.1, "their_relaxing_in_the_gas_in_rev-vdW-DF2": -1.5, "the_D4_term_of_r²SCAN-D4": 53.4, "the_D4_term_of_PBE0-D4": 88.7}, "in_rev-vdW-DF2": {"mean_bonds_Å": {"measured": {"Al–Cl": 2.171, "Al–N": 2.162}, "relaxed_crystal": {"Al–Cl": 2.199, "Al–N": 2.176}, "gas": {"Al–Cl": 2.186, "Al–N": 2.2}}, "crystal": {"density_g_per_cm3": 1.393, "short_contacts_between_molecules_Å": {"Cl···H": 2.84, "H···H": 2.26, "C···H": 3.07, "Al···C": 4.32}, "space_group": "Pnma", "hall_symbol": "-P 2ac 2n", "cell_Å_and_degrees": [9.42, 9.914, 12.845, 90.0, 90.0, 90.0], "fractional_sites": "Cl 0.2772 0.9397 0.0949; Cl 0.0565 0.7500 0.8917; Al 0.2016 0.7500 0.0255; N 0.0196 0.7500 0.1286; N 0.3812 0.7500 0.9177; C 0.0635 0.7500 0.2398; C 0.9297 0.6284 0.1114; C 0.5193 0.7500 0.9742; C 0.3782 0.8717 0.8496; H 0.9684 0.7500 0.2898; H 0.1269 0.6594 0.2557; H 0.9931 0.5368 0.1235; H 0.8878 0.6289 0.0317; H 0.8409 0.6289 0.1676; H 0.6077 0.7500 0.9177; H 0.5263 0.6593 0.0230; H 0.3796 0.9625 0.8986; H 0.4720 0.8720 0.7981; H 0.2814 0.8707 0.8020"}, "gas": {"Al(NMe3)2Cl3": {"search": "The learned potential OrbMol-v2 relaxed 16 shaken starts, with any groups turned, and no other isomer tried. DFT relaxed the shape that it has in the crystal's start, and the potential's lowest. They ended within 0.3 kJ/mol.", "ligand_atoms_at_bonding_distance": "Al has 3 Cl and 2 N", "dipole_D": 0.0, "structure_Å": "Cl 1.751 0.419 1.240; Cl -1.183 -1.804 0.353; Cl -0.568 1.385 -1.593; Al 0.000 0.000 0.000; N -1.268 1.109 1.416; N 1.268 -1.109 -1.416; C -1.211 0.493 2.768; C -2.685 1.108 0.966; C -0.820 2.521 1.530; C 1.933 -2.255 -0.742; C 2.324 -0.227 -1.979; C 0.459 -1.641 -2.543; H -1.853 1.063 3.463; H -1.562 -0.544 2.710; H -0.176 0.507 3.129; H -3.044 0.074 0.899; H -2.753 1.581 -0.021; H -3.305 1.668 1.689; H 0.217 2.545 1.885; H -0.878 3.002 0.546; H -1.468 3.060 2.244; H 2.564 -2.798 -1.468; H 1.170 -2.932 -0.340; H 2.556 -1.881 0.080; H 2.950 0.157 -1.165; H 2.949 -0.801 -2.686; H 1.854 0.613 -2.503; H -0.312 -2.315 -2.151; H 1.112 -2.193 -3.242; H -0.021 -0.808 -3.070"}}}, "run_times": ["r²SCAN single point on a molecule, to choose its spin, in VASP (30 atoms): 47 s on 16 vCPUs (AMD EPYC).", "rev-vdW-DF2 relaxation of a crystal and its cell in VASP (120 atoms): 372 s on 16 vCPUs (Intel Xeon).", "single points on a crystal, up to r²SCAN+rVV10, in VASP (120 atoms): 255 s on 16 vCPUs (Intel Xeon).", "single points on a crystal, up to PBE0, in VASP (120 atoms): 2,197 s on 16 vCPUs (AMD EPYC).", "rev-vdW-DF2 single point on a molecule in its crystal's shape, in VASP (30 atoms): 84 s on 16 vCPUs (Intel Xeon).", "a search of a molecule's shapes, with the learned potential OrbMol-v2 (30 atoms): 41 s on 8 vCPUs (AMD EPYC).", "rev-vdW-DF2 relaxation of a molecule in VASP, 2 runs (30 atoms): 175 to 352 s each on 16 vCPUs (AMD EPYC, Intel Xeon).", "single points on a molecule, up to r²SCAN+rVV10, in VASP (30 atoms): 251 s on 16 vCPUs (AMD EPYC).", "single points on a molecule, up to PBE0, in VASP (30 atoms): 168 s on 16 vCPUs (AMD EPYC)."]}